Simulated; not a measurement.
{"property": "XPS core-level shifts at a defect", "host": "rutile TiO₂", "formula": "TiO2", "space_group": "P4_2/mnm", "defect": "Ga on a site of Ti next to Ga on a site of Ti", "symbol": "Ga_Ti–Ga_Ti(-2)", "charge": -2, "series": ["Core-level shifts of Ga in rutile TiO₂", "Core-level shifts of the host's atoms around a guest on a site of Ti next to Ga on a site of Ti in rutile TiO₂"], "method": "Every value is calculated by DFT, and not measured, in the plane-wave PAW program VASP 6.6.1. The cell has 144 sites, on a lattice from r²SCAN in our DFT code, with one mean-value k-point, a cutoff of 410 eV, a finer grid for the density than usual and the PAW files Ga_d_GW, O and Ti_sv. The start is the lowest state of this charge in an earlier search of many sites, shapes and spins, in r²SCAN and HSE06. Its relaxation is in the meta-GGA r²SCAN, as a closed shell. That state's bonds, charges and core levels are used to choose at most three atoms, within 5.5 Å of the defect. On that structure, r²SCAN, the screened hybrid HSE06 and the GGA PBEsol give each one's binding energy as the difference of two total energies (ΔSCF), without and with a whole core hole. Its electron leaves the cell, the valence electrons relax, and the atoms and the other core electrons are held. The hole has no spin, and there is no spin–orbit coupling. Such an energy holds a constant of the PAW file, so only its shift is given, from a reference in the same supercell. Our own code aligns each cell with the perfect one by its far atoms' core levels, and takes out the potential of a charged defect's images, as Kumagai and Oba's point charges (Phys. Rev. B 89, 195205) in the crystal's calculated static permittivity. Bader charges are from critic2, with the smooth valence density summed in the whole density's basins, so they can differ from all-electron ones. The warm-ups start from neutral atoms' density, which in a charged cell draws a harmless warning from VASP's mixer (BRMIX).", "definitions": "A positive shift is to a higher binding energy. It's that between two peaks of one sample, with one Fermi level, in the limit of few defects. A defect that moves the Fermi level also moves all the peaks together, which isn't counted. A charged defect's own potential is counted, with no screening by free carriers or by a nearby defect of the other sign. The initial-state part is from the Kohn–Sham core level in the ground state, and the screening part is the rest, which is negative where the electrons screen the hole better than at the reference. The final state is the one that an SCF with a closed shell reached, and there are no satellites, widths or intensities. Few atoms lie beside a dilute defect, so a shift doesn't show that its peak could be seen. A small v is a vacancy.", "lab_check": "This method missed its lab check, whose mark was a mean miss of 25%. On 36 shifts of a host's atom with one or two known bonds changed, r²SCAN's mean miss was 0.63 eV, or 56% of the measured shifts' mean size (59% in HSE06 and 52% in PBEsol). Of the 34 that were measured at 0.3 eV or more, it gave 33 the right sign and 1 almost no shift, but it gave the smaller shift of Si–H in silicon the wrong sign. All are lines of O, C, Si, Ge or As, so no metal's line was checked, and none was measured at a lone defect in a bulk crystal. They are of the same bond at a surface, at an interface or in a film, where its strain, screening and charge differ. Our shift was too large in 13 of the 14 where our defect was charged (mostly O–H), and too small in 15 of the 22 where it was neutral. On 6 shifts between two forms of a guest, mostly in heavily doped or implanted samples, r²SCAN's mean miss was 2.55 eV (89%), with every sign right. Most of that miss is from two shifts in SiO₂ between forms of opposite charge, which it made about 2.5 times too large.", "known_error": "In our tests in r²SCAN, a cell about twice as large moved 35 shifts at 16 charged defects by a mean 0.02 eV (1.5% of their mean size) and at most 0.08, and 12 shifts at 6 neutral ones by a mean 0.04 eV (6%) and at most 0.15, at a deep defect in silicon. A cutoff of 600 eV with harder PAW files for the light elements moved 20 shifts by a mean 0.01 eV (0.7%). Like atoms' core levels in the perfect cells differ by up to 0.04 eV, and mostly by under 0.01, so a shift of under 0.1 eV means little. Searching 61 defects again, with three times the random moves, found a lower state at 7 of their 183 stable charges (4%).", "lines": [{"line": "Ga 2p", "atom": "Ga1", "which": "the defect's own Ga", "neighbours_in_r²SCAN": "6 O at 1.95 to 1.99 Å", "Bader_charge_in_r²SCAN_e": 2.02, "against": "the line of Ga_Ti(-1) in the same crystal", "shift_eV": {"r²SCAN": -0.05, "HSE06": -0.06, "PBEsol": -0.03}, "agreement_between_methods": "The three methods agree that it's within 0.1 eV of zero. They span 0.03 eV.", "parts_in_r²SCAN_eV": {"initial_state": -0.05, "screening": 0.0}, "alignment_and_images_included_in_r²SCAN_eV": -0.01, "reference_sites_in_r²SCAN": [{"neighbours": "6 O at 1.97 to 1.99 Å", "Bader_charge_e": 2.02}]}, {"line": "O 1s", "atom": "O4", "which": "the O whose bonds the defect changes most, or one of several such, which is on or near a site of its own, 2.0 Å from the nearest part of the defect", "neighbours_in_r²SCAN": "1 Ti at 1.85 Å and 2 Ga at 1.95 Å", "Bader_charge_in_r²SCAN_e": -1.2, "against": "the line of O in the perfect crystal", "shift_eV": {"r²SCAN": 0.01, "HSE06": -0.07, "PBEsol": 0.07}, "agreement_between_methods": "The three methods agree that it's within 0.1 eV of zero. They span 0.14 eV.", "parts_in_r²SCAN_eV": {"initial_state": -0.22, "screening": 0.23}, "alignment_and_images_included_in_r²SCAN_eV": -0.02, "reference_sites_in_r²SCAN": [{"neighbours": "3 Ti at 1.95 to 1.98 Å", "Bader_charge_e": -1.17}]}, {"line": "Ti 2p", "atom": "Ti15", "which": "of the Ti at and around the defect, the one with the largest initial-state shift, which is on or near a site of its own, 3.5 Å from the nearest part of the defect", "neighbours_in_r²SCAN": "6 O at 1.85 to 2.09 Å", "Bader_charge_in_r²SCAN_e": 2.33, "against": "the line of Ti in the perfect crystal", "shift_eV": {"r²SCAN": -0.11, "HSE06": -0.17, "PBEsol": -0.08}, "agreement_between_methods": "The three methods don't settle the sign, as at least one is within 0.1 eV of zero. They span 0.09 eV, or 75% of their mean size.", "parts_in_r²SCAN_eV": {"initial_state": -0.2, "screening": 0.09}, "alignment_and_images_included_in_r²SCAN_eV": -0.02, "reference_sites_in_r²SCAN": [{"neighbours": "6 O at 1.95 to 1.98 Å", "Bader_charge_e": 2.35}]}], "structure_in_r²SCAN": {"shape": "One Ga lies on a 6-fold site of Ti, with 6 O at 1.95 to 1.99 Å. One Ga lies on a 6-fold site of Ti, with 6 O at 1.95 to 1.99 Å. Those two atoms are 2.93 Å apart.", "largest_force_eV_per_Å": 0.02, "triplet_above_the_closed_shell_at_this_structure_and_k_point_eV": 2.36, "nearest_and_most_shifted_atoms": {"columns": "atom, x, y and z (Å from the defect's middle), Bader charge (e), and initial-state shift (eV; Ga 2p, O 1s and Ti 2p) from its own site in the perfect crystal, or for one of the defect's own atoms from its reference", "rows": ["Ga1 0.003 0.002 -1.463 +2.02 -0.05", "Ga2 -0.003 -0.002 1.463 +2.02 -0.05", "O3 0.914 -0.914 0.000 -1.20 -0.22", "O4 -0.913 0.915 -0.001 -1.20 -0.22", "O5 -0.909 0.911 2.971 -1.19 -0.14", "O6 0.910 -0.910 -2.971 -1.19 -0.14", "O7 -0.908 0.909 -2.972 -1.19 -0.13", "O8 0.909 -0.908 2.972 -1.19 -0.13", "O9 -1.409 -1.409 1.479 -1.18 -0.01", "O10 1.410 1.410 -1.479 -1.18 -0.01", "O11 1.406 1.407 1.478 -1.18 -0.01", "O12 -1.406 -1.407 -1.478 -1.18 -0.01", "Ti13 0.010 0.005 -4.418 +2.35 -0.03", "Ti14 -0.010 -0.005 4.419 +2.35 -0.03", "Ti15 2.217 -2.225 0.000 +2.33 -0.20", "Ti16 -2.216 2.226 0.000 +2.33 -0.20"]}, "references": {"Ga_Ti(-1)": "One Ga lies on a 6-fold site of Ti, with 6 O at 1.97 to 1.99 Å."}, "primitive_cell_Å": ["0.0000 0.0000 2.9532", "4.5962 0.0000 0.0000", "0.0000 4.5962 0.0000"], "supercell_matrix": [[3, 0, 2], [-3, 2, 0], [-3, 0, 2]], "nearest_image_Å": 12.8}, "run_times": ["r²SCAN relaxation in VASP, with core levels and a triplet's single point, 2 runs (144 atoms): 1,053 to 1,476 s each on 16 vCPUs (AMD EPYC, Intel Xeon).", "r²SCAN relaxation of the perfect cell in VASP, with core levels (144 atoms): 301 s on 16 vCPUs (AMD EPYC).", "r²SCAN single point in VASP, and its Bader charges in critic2, 3 runs (144 atoms): 387 to 515 s each on 16 vCPUs (AMD EPYC, Intel Xeon).", "r²SCAN single points without a core hole and with each, in VASP, from a semilocal warm-up, 4 runs (144 atoms): 491 to 1,441 s each on 16 vCPUs (AMD EPYC, Intel Xeon).", "HSE06 single point without a core hole, in VASP, from a semilocal warm-up, 3 runs (144 atoms): 1,464 to 2,952 s each on 16 vCPUs (AMD EPYC, Intel Xeon).", "HSE06 single point with a core hole, in VASP, from a semilocal warm-up, 6 runs (144 atoms): 1,479 to 5,541 s each on 16 vCPUs (AMD EPYC, Intel Xeon).", "PBEsol single points without a core hole and with each, in VASP, from a semilocal warm-up, 4 runs (144 atoms): 248 to 993 s each on 16 vCPUs (AMD EPYC).", "PBEsol single point without a core hole, in VASP, from a semilocal warm-up (144 atoms): 177 s on 16 vCPUs (Intel Xeon)."]}